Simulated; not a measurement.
{"formula": "Sb2TeSe2", "space_group": "R3m", "property": "point defect", "of": {"defect": "interstitial Te"}, "method": {"name": "r²SCAN+rVV10 supercell at one k-point, searched from several starting structures in PBEsol, corrected for its size, and set against HSE06's band edges", "program": "VASP 6.6.1, with our DFT code for the band edges and the permittivity, and pydefect 0.10.1 for the correction", "known_error": "This sort of defect wasn't checked systematically, but donors' levels deeper than 0.1 eV were 0.4 eV from measured ones on average, and anion vacancies' 0.6 eV; formation energies were 0.5 eV off for Schottky and Frenkel pairs, nearly all in halides, and a like calculation of neutral oxygen vacancies was 0.8 eV off."}, "notes": ["Charges from 0 to −2 were calculated, in a supercell of 50 atoms whose images lie 10.9 Å apart. There, at one mean-value k-point, away from Γ, VASP relaxed twelve defect structures with PBEsol, and then, with r²SCAN+rVV10, the best at each charge that the defect held. A relaxation stops, often at its first step in the second functional, once it is predicted to gain under 4 meV more in the first or 8 meV in the second, and that gain is counted. One that runs out of steps may have up to 50 meV left. The size correction (after Kumagai and Oba) uses a static permittivity of 21 to 189 by axis.", "Only its likeliest places were calculated, so a lower one may have been missed. Only the nearest neighbours are listed, so longer bonds may be left out.", "The remaining notes are on the crystal's structure and ground state.", "The ground state's two gaps alone don't show whether spin–orbit coupling has inverted the bands.", "Without spin–orbit coupling, a narrow gap in r²SCAN+rVV10 of a compound of Sb, Te, Hg or Tl can be too wide as well as too narrow.", "With spin–orbit coupling a gap in r²SCAN+rVV10 is usually too narrow, unless the bands are inverted, so it needn't be nearer the real one than the gap without."], "caution": "Some of these results are doubtful; see the notes after them.", "values": {"host_band_gap_eV": 0.64, "stable_charges": [0], "further_charges_may_be_stable": true, "transition_levels": [], "formation_energy_with_fermi_level_at_valence_band_top_eV": {"0": 1.79, "-1": 2.81, "-2": 3.31}, "formation_energy_with_fermi_level_in_mid_gap_eV": 1.79, "growth_for_these_energies": {"favours_the_defect": "most", "chemical_potentials_from_elements_at_0_K_eV": {"Te": 0.0}, "in_equilibrium_with": ["the phases into which the crystal would decompose, in its place", "elemental Te"]}, "opposite_growth": {"chemical_potentials_from_elements_at_0_K_eV": {"Te": -0.24}, "in_equilibrium_with": ["the phases into which the crystal would decompose, in its place", "elemental Sb", "solid Sb₂Se₃ from the Materials Project"], "adds_to_formation_energy_eV": 0.24}}, "structure": {"cell": {"a": 4.116, "c": 29.679}, "sites": [["Sb", "3a", 0, 0, 0], ["Sb", "3a", 0, 0, 0.2097], ["Te", "3a", 0, 0, 0.3928], ["Se", "3a", 0, 0, 0.6041], ["Se", "3a", 0, 0, 0.8258]], "relaxed_in": "r²SCAN+rVV10", "starting_structure": "a calculated one from the Materials Project"}, "ground_state": {"method": "r²SCAN+rVV10", "program": "our DFT code", "energy_above_hull_meV_per_atom": 9, "magnetic_order": "none"}, "notes_on_the_results": {"notes": ["Aligned by the mean electrostatic potential, HSE06's valence-band top lies 0.07 eV below r²SCAN+rVV10's, and its conduction-band bottom 0.03 eV above r²SCAN+rVV10's, whose gap is 0.54 eV with the supercell's settings. These values leave out spin–orbit coupling, which narrows the ground state's gap by 0.33 eV. Unless it is said below, a deep level stays put while those edges move, so its depth changes by that edge's shift.", "The defect is neutral at every Fermi level, with no level in the gap. No negative state was found to be stable in the gap (though the crossing (0/−2) lies only 0.12 eV inside the conduction band).", "At a charge of 0, it has 1 Se at 2.55 Å, 2 Sb at 2.94 to 3.07 Å and 1 Te at 3.16 Å, and one Se atom has moved 1.7 Å away from it.", "At a charge of −2 it or the atoms near it can rearrange, but the best such structure that was found misses being stable by 0.25 eV where it comes nearest: it has 3 Sb at 2.76 to 3.27 Å and 2 Se at 3.05 to 3.18 Å, and one Sb atom has moved 2.4 Å away from it.", "These energies put the crystal 9 meV per atom above its competing phases of other formulas, which is within the functional's error, so it is taken as level with them, which narrows the chemical potentials' range or fixes them.", "No run was made at a positive charge, since the search stops where PBEsol shows no level of the defect's own for more holes, so such a state isn't ruled out. Not every starting structure settled in the search for a distortion that traps a hole at a charge of −2, so a lower state at a charge of −1 may have been missed.", "The remaining notes are on the crystal's structure and ground state.", "Learned potentials relaxed some other structures of this formula and put them higher, and DFT didn't calculate them, so one may still be lower."]}, "run_times": {"this_property": ["Our DFT code, r²SCAN single point, 2 runs (5 atoms): 7 s (100 k-points) and 10 s (338 k-points) on 4 vCPUs (AMD EPYC).", "Our DFT code, r²SCAN single point with band energies, 4 runs (5 atoms): from 7 s (144 k-points, bands at 4 k-points) to 17 s (200 k-points, bands at 104 k-points) on 4 vCPUs (AMD EPYC), summing to 45 s.", "Our DFT code, HSE06 single point with band energies (5 atoms, 121 k-points, bands at 8 k-points): 1.9 min on 16 vCPUs (AMD EPYC).", "Our DFT code, r²SCAN DFPT Γ-point phonons, permittivity and Born charges with their ground state (5 atoms, 338 k-points, 3,267-point k-mesh for the density and further k-points of its own for the field's response): 74 s on 16 vCPUs (AMD EPYC).", "pydefect, finite-size charge corrections, 6 runs: 2 to 4 s each on 4 vCPUs, summing to 19 s.", "Its runs, timed or not, include those on the perfect crystal, and any on an element, but not those behind its hull of competing phases."]}}